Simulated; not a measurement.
{"material": "amorphous SiO₂/largely crystalline HfO₂ with an oxide layer of 75% Ra and 25% Dy", "family": "dipole layers between amorphous silica and largely crystalline hafnia", "design": {"dopant": "Ra", "codopant": "Dy", "share": 25}, "added_cations_1e14_per_cm2": {"Dy": 1.81, "Ra": 5.44}, "method": "Learned potentials made this structure. NEP89 quenched the two films, and PET-MAD relaxed them, and then, with every mass set to 25 u, melted the middle of the stack at 5000 K, held it at 3200 K for 4.5 ps, cooled it to 1400 K in 9 ps and then to 100 K, and relaxed it. r²SCAN in our DFT code at 500 eV (PAW, Γ point, dipole correction) then relaxed it for up to 12 steps, towards 0.12 eV/Å. Atoms tagged 0 stayed where the potentials put them, and those tagged 2 moved as one body. The undoped stacks' and crystalline oxides' values were calculated beforehand in our DFT code, with the same PAW files. A threshold shift is the vacuum step of a blank, which is the same stack with a layer of HfO₂, less this stack's. The learned potential is poor for open 4f shells, so it melted Y in place of Dy, and only the DFT relaxation tells the two apart. There Dy is trivalent, with its 4f electrons held in the core, so their levels are left out of the gap.", "check_against_measurements": "This method missed its check: for six elements, differences between mean shifts were 0.32 V off, where 0.25 was allowed and predicting no change gives 0.44. That supports a large change's direction, and not its size. The other quantities are unchecked. Measured with Dy alone, in other stacks: about −0.25 V from a 1 nm cap, of which an unknown share reached the interface (Van Elshocht et al., Journal of Vacuum Science and Technology B 27, 209, 2009). No measured shift was compared for Ra.", "limits": "There is no silicon channel, gate metal or fixed charge, and the layer was put at the interface by hand. The potentials have no explicit long-range electrostatics. PET-MAD's energies favour large dipoles more than r²SCAN's do, so it probably exaggerates differences between layers. The slab's free faces can set its gap. The melt's height is fixed by an assumed volume for each oxide, which the added thickness mostly repeats.", "note": "This is one small glass. Its step scatters from glass to glass by 0.6 to 1.2 V, depending on the layer, so only the mean of many is a prediction. A state's shares are as our DFT code divides it among the atoms, and another division would give other shares.", "caution": "Some of these results are doubtful; see the notes after them.", "zero_of_the_shifts": "The blank only adds HfO₂ to HfO₂, which should shift nothing, yet its vacuum step lies 0.26 ± 0.05 V from that of the stack with no layer, for an unknown cause. So the zero of these shifts is unsure by about that much, and those from the blank were mostly more negative than the measured ones.", "threshold_shift_of_all_cells_V": {"mean": -1.025, "standard_error": 0.08, "cells": 124, "mean_from_the_stack_with_no_layer": -0.768}, "r2SCAN": {"vacuum_step_hafnia_less_silica_eV": -1.205, "slab_gap_eV": 4.253, "highest_filled_state_shares": {"Si": 0.0, "O": 0.94, "Hf": 0.04, "Ra": 0.02, "Dy": 0.0}, "lowest_empty_state_shares": {"Si": 0.01, "O": 0.43, "Hf": 0.5, "Ra": 0.06, "Dy": 0.01}, "threshold_shift_V": -0.339, "largest_force_left_eV_per_angstrom": 0.078, "dopants": {"Dy": {"effective_coordination_number": 4.76, "oxygen_bond_angstrom": 2.228, "share_of_its_oxygens_on_Si": 0.4, "share_of_its_oxygens_on_Hf": 0.6}, "Ra": {"effective_coordination_number": 5.96, "oxygen_bond_angstrom": 2.787, "share_of_its_oxygens_on_Si": 0.31, "share_of_its_oxygens_on_Hf": 0.78}}, "Si_O_Si_bridges": 44, "oxygens_on_one_Si": 8, "O_O_bonds": 0}, "structure_from_the_learned_potentials": {"cell_angstrom": [10.5, 10.5, 30.0], "elements": "Si O Si Si Si O O O O Si O O Si O O O O O Si O O Si O O Si Si O Si O Si O O O O Si O O Si O Si O O O Si Si O Si Si Si O Si O O O Si O O O O O O O O Si O O O O O Si O O Hf O Hf O O O O O O Hf O O O Hf Hf O Hf O O Hf Hf Hf O O Hf O Hf O O Hf Hf Hf O Hf O O O Hf O O Hf Hf Hf O O O O O O Hf O O Hf O O O O O O O O O O Hf O O Hf Hf O O O O Ra O O O O Ra O Ra Ra Ra Ra O O O O Dy Dy", "tags": "00001001110001000001110011011001110110111000011011000011100110111100100022121212221221212222211121112112212222112212212112211122222111111211111111111111111111111", "positions_angstrom": [[8.664, 9.329, 6.372], [10.185, 8.838, 6.311], [7.684, 6.596, 6.225], [7.259, 2.282, 8.651], [0.49, 4.815, 13.589], [2.057, 10.131, 6.293], [5.978, 1.662, 7.857], [1.611, 5.355, 14.584], [9.115, 6.21, 16.297], [2.779, 2.372, 9.226], [9.453, 3.037, 5.378], [3.985, 9.291, 7.768], [4.941, 5.082, 6.398], [10.062, 10.182, 9.773], [10.035, 4.465, 7.627], [1.264, 8.725, 8.356], [8.048, 9.364, 7.892], [1.68, 3.224, 8.424], [7.469, 8.053, 8.691], [3.774, 9.986, 12.646], [3.522, 7.356, 9.563], [2.167, 9.952, 12.374], [6.226, 5.941, 5.882], [8.746, 0.332, 5.761], [5.222, 4.349, 9.315], [3.872, 6.497, 10.88], [8.416, 2.32, 7.535], [9.139, 0.717, 10.652], [4.159, 3.15, 9.44], [5.539, 1.998, 6.311], [4.389, 0.881, 6.041], [7.261, 4.738, 15.716], [0.319, 7.679, 10.593], [7.884, 1.393, 9.869], [3.386, 0.126, 7.082], [10.122, 1.952, 11.146], [2.425, 6.065, 11.465], [2.026, 5.938, 6.245], [7.877, 8.034, 10.254], [4.967, 9.13, 11.899], [6.716, 3.697, 9.289], [6.88, 1.986, 5.388], [7.811, 8.13, 5.623], [4.512, 8.522, 9.069], [0.859, 4.606, 8.541], [8.677, 10.492, 11.991], [1.059, 2.155, 11.849], [1.22, 8.806, 6.735], [8.411, 5.601, 14.929], [4.927, 5.312, 10.61], [9.922, 4.499, 5.998], [8.8, 5.603, 5.603], [1.813, 5.718, 7.846], [5.887, 7.891, 8.55], [0.838, 6.223, 11.084], [0.962, 3.444, 12.812], [4.521, 7.511, 11.984], [4.932, 5.23, 8.001], [3.539, 5.602, 5.78], [1.905, 9.669, 10.807], [1.46, 0.88, 12.846], [0.9, 5.006, 5.482], [4.878, 9.504, 10.329], [0.736, 9.073, 9.825], [0.054, 5.933, 12.459], [8.891, 6.9, 18.838], [4.967, 3.49, 6.087], [1.839, 7.519, 5.992], [1.536, 8.908, 13.426], [8.409, 1.913, 5.964], [7.998, 6.759, 7.839], [3.024, 1.074, 8.326], [6.176, 5.216, 23.096], [7.288, 3.466, 22.806], [1.712, 10.49, 20.313], [10.009, 10.464, 22.608], [8.856, 1.2, 17.186], [7.619, 1.717, 24.62], [9.535, 4.498, 14.32], [4.81, 1.714, 24.572], [10.008, 3.459, 22.604], [3.512, 10.463, 24.195], [6.344, 1.177, 16.073], [2.04, 10.463, 22.803], [7.29, 10.468, 22.806], [10.259, 7.145, 20.353], [0.924, 1.713, 23.085], [6.113, 5.408, 21.007], [0.926, 8.713, 23.088], [2.368, 8.714, 24.618], [2.367, 1.716, 24.611], [8.764, 3.464, 24.193], [0.926, 5.212, 23.086], [9.65, 3.773, 20.436], [0.816, 1.798, 21.03], [8.768, 5.492, 20.836], [6.177, 8.718, 23.094], [1.17, 7.367, 18.912], [7.282, 6.981, 20.333], [6.463, 6.428, 18.569], [4.76, 10.466, 22.612], [2.25, 8.714, 17.683], [6.985, 1.526, 17.864], [8.763, 10.466, 24.195], [7.621, 5.215, 24.622], [0.195, 1.426, 17.888], [10.062, 1.714, 24.564], [4.81, 5.215, 24.571], [2.038, 6.963, 22.804], [6.174, 1.717, 23.095], [10.187, 0.043, 19.432], [1.227, 2.966, 18.741], [3.513, 6.963, 24.196], [3.51, 3.463, 24.195], [8.592, 0.09, 20.643], [10.007, 6.962, 22.604], [4.81, 8.713, 24.568], [1.006, 8.728, 21.045], [2.367, 5.213, 24.617], [1.842, 0.279, 18.277], [6.131, 1.523, 21.06], [8.766, 6.964, 24.196], [7.62, 8.72, 24.622], [6.742, 3.494, 18.264], [2.309, 3.159, 20.446], [9.376, 4.15, 18.455], [4.759, 6.964, 22.611], [10.062, 5.212, 24.561], [4.759, 3.464, 22.612], [2.039, 3.465, 22.8], [10.062, 8.709, 24.564], [5.071, 1.202, 18.6], [8.735, 8.497, 20.78], [5.983, 8.633, 20.88], [3.307, 1.368, 20.597], [0.793, 9.94, 15.087], [0.819, 1.289, 15.976], [7.288, 6.967, 22.811], [5.068, 0.007, 20.249], [7.816, 5.193, 17.702], [3.392, 9.353, 19.592], [9.384, 9.801, 14.627], [2.832, 9.636, 15.885], [3.739, 4.13, 19.56], [3.731, 1.539, 16.372], [8.595, 2.107, 20.319], [7.982, 6.749, 13.905], [6.29, 9.241, 12.748], [7.209, 10.378, 19.188], [3.647, 7.253, 14.648], [0.513, 8.698, 16.598], [3.72, 6.763, 20.198], [8.388, 8.738, 16.906], [8.243, 1.602, 14.268], [1.032, 5.326, 17.197], [3.237, 7.124, 17.175], [0.494, 5.043, 10.043], [2.225, 2.14, 10.742], [0.965, 4.96, 20.838], [5.662, 3.453, 20.195], [8.239, 8.375, 12.337]]}, "structure_after_r2SCAN": {"cell_angstrom": [10.5, 10.5, 30.0], "elements": "Si O Si Si Si O O O O Si O O Si O O O O O Si O O Si O O Si Si O Si O Si O O O O Si O O Si O Si O O O Si Si O Si Si Si O Si O O O Si O O O O O O O O Si O O O O O Si O O Hf O Hf O O O O O O Hf O O O Hf Hf O Hf O O Hf Hf Hf O O Hf O Hf O O Hf Hf Hf O Hf O O O Hf O O Hf Hf Hf O O O O O O Hf O O Hf O O O O O O O O O O Hf O O Hf Hf O O O O Ra O O O O Ra O Ra Ra Ra Ra O O O O Dy Dy", "tags": "00001001110001000001110011011001110110111000011011000011100110111100100022121212221221212222211121112112212222112212212112211122222111111211111111111111111111111", "positions_angstrom": [[8.664, 9.329, 6.372], [10.185, 8.838, 6.311], [7.684, 6.596, 6.225], [7.259, 2.282, 8.651], [0.164, 4.644, 13.464], [2.057, 10.131, 6.293], [5.978, 1.662, 7.857], [1.193, 5.108, 14.577], [8.576, 5.715, 16.134], [2.767, 2.362, 9.233], [9.453, 3.037, 5.378], [3.985, 9.291, 7.768], [4.941, 5.082, 6.398], [9.976, 10.099, 9.677], [10.035, 4.465, 7.627], [1.264, 8.725, 8.356], [8.048, 9.364, 7.892], [1.68, 3.224, 8.424], [7.469, 8.053, 8.691], [3.574, 9.834, 12.705], [3.523, 7.34, 9.552], [1.982, 9.865, 12.353], [6.226, 5.941, 5.882], [8.746, 0.332, 5.761], [5.206, 4.339, 9.315], [3.828, 6.487, 10.883], [8.416, 2.32, 7.535], [9.075, 0.617, 10.592], [4.156, 3.132, 9.426], [5.539, 1.998, 6.311], [4.389, 0.881, 6.041], [6.822, 4.232, 15.343], [0.285, 7.617, 10.523], [7.819, 1.334, 9.834], [3.386, 0.126, 7.082], [10.09, 1.854, 10.978], [2.373, 6.072, 11.488], [2.026, 5.938, 6.245], [7.854, 8.025, 10.243], [4.833, 9.091, 11.952], [6.707, 3.694, 9.29], [6.88, 1.986, 5.388], [7.811, 8.13, 5.623], [4.512, 8.522, 9.069], [0.859, 4.606, 8.541], [8.627, 10.396, 11.924], [0.972, 2.067, 11.765], [1.22, 8.806, 6.735], [7.979, 5.21, 14.689], [4.872, 5.285, 10.61], [9.922, 4.499, 5.998], [8.8, 5.603, 5.603], [1.813, 5.718, 7.846], [5.887, 7.891, 8.55], [0.778, 6.193, 11.087], [0.824, 3.379, 12.672], [4.49, 7.456, 12.014], [4.932, 5.23, 8.001], [3.539, 5.602, 5.78], [1.826, 9.657, 10.76], [1.35, 0.823, 12.788], [0.9, 5.006, 5.482], [4.797, 9.476, 10.371], [0.669, 9.029, 9.802], [-0.09, 5.882, 12.403], [8.161, 6.366, 18.614], [4.967, 3.49, 6.087], [1.839, 7.519, 5.992], [1.196, 8.778, 13.236], [8.409, 1.913, 5.964], [7.998, 6.759, 7.839], [3.024, 1.074, 8.326], [5.418, 4.639, 22.864], [6.53, 2.889, 22.574], [0.96, 9.94, 20.129], [9.251, 9.887, 22.376], [8.126, 0.624, 16.941], [6.861, 1.14, 24.388], [9.165, 4.229, 14.009], [4.052, 1.137, 24.34], [9.25, 2.882, 22.372], [2.754, 9.886, 23.963], [5.57, 0.669, 15.884], [1.282, 9.886, 22.571], [6.532, 9.892, 22.574], [9.527, 6.589, 20.105], [0.167, 1.136, 22.853], [5.373, 4.825, 20.759], [0.168, 8.137, 22.856], [1.61, 8.138, 24.386], [1.609, 1.139, 24.379], [8.006, 2.887, 23.961], [0.168, 4.635, 22.854], [8.961, 3.197, 20.146], [0.072, 1.238, 20.817], [8.04, 4.898, 20.562], [5.419, 8.141, 22.862], [0.434, 6.851, 18.701], [6.539, 6.402, 20.061], [5.766, 5.868, 18.273], [4.002, 9.89, 22.38], [1.552, 8.24, 17.52], [6.264, 0.984, 17.633], [8.006, 9.889, 23.963], [6.863, 4.638, 24.39], [-0.569, 0.898, 17.724], [9.304, 1.138, 24.332], [4.053, 4.638, 24.339], [1.28, 6.387, 22.572], [5.416, 1.14, 22.863], [9.432, -0.534, 19.228], [0.421, 2.444, 18.631], [2.755, 6.386, 23.964], [2.752, 2.887, 23.963], [7.802, -0.512, 20.382], [9.249, 6.386, 22.372], [4.052, 8.136, 24.336], [0.251, 8.175, 20.831], [1.609, 4.636, 24.385], [1.102, -0.19, 18.119], [5.436, 0.952, 20.839], [8.008, 6.387, 23.964], [6.862, 8.143, 24.39], [6.061, 2.982, 17.972], [1.595, 2.609, 20.274], [8.69, 3.599, 18.178], [4.001, 6.387, 22.379], [9.304, 4.635, 24.329], [4.001, 2.887, 22.38], [1.281, 2.888, 22.568], [9.304, 8.132, 24.332], [4.361, 0.761, 18.446], [7.985, 7.928, 20.568], [5.247, 8.077, 20.649], [2.569, 0.818, 20.435], [0.219, 9.52, 14.932], [0.113, 0.838, 15.809], [6.53, 6.39, 22.579], [4.322, -0.532, 20.018], [7.187, 4.678, 17.413], [2.649, 8.835, 19.402], [8.868, 9.26, 14.307], [2.186, 9.197, 15.791], [2.994, 3.546, 19.32], [2.983, 1.157, 16.233], [7.886, 1.541, 19.976], [7.575, 6.453, 13.766], [6.162, 9.326, 12.773], [6.448, 9.783, 18.918], [3.129, 6.953, 14.543], [-0.177, 8.322, 16.431], [2.99, 6.2, 19.933], [7.694, 8.234, 16.597], [7.564, 1.197, 14.134], [0.482, 4.797, 17.072], [2.61, 6.694, 17.051], [0.49, 5.005, 10.039], [2.216, 2.11, 10.734], [0.251, 4.406, 20.637], [4.954, 2.877, 19.889], [8.052, 8.265, 12.412]]}, "notes_on_the_results": {"known_limit": "Where our DFT code holds a lanthanide's 4f shell in the core, it uses pslibrary's PAW files with an added f projector. That projector was set by agreement with VASP, so a repeat in VASP isn't wholly independent. "}, "run_times": ["melt and quench of 2 cells with the learned potential PET-MAD, 64 runs (161 atoms): 2,037 to 5,938 s each on 4 vCPUs (AMD EPYC, Intel Xeon).", "r²SCAN relaxation in our DFT code, 127 runs (161 atoms): 320 to 2,757 s each on 16 vCPUs (AMD EPYC, Intel Xeon).", "HSE06 single point in our DFT code, 4 runs (161 atoms): 553 to 1,303 s each on 16 vCPUs (AMD EPYC, Intel Xeon)."]}